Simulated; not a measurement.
{"formula": "Ca3Ti2O7", "space_group": "Cmc2_1", "property": "point defect", "of": {"defect": "Ni on Ti's site"}, "method": {"name": "HSE06 supercell at one k-point, with the atoms held where r²SCAN left them after a search in PBEsol, and corrected for its size", "program": "VASP 6.6.1, with our DFT code for the band gap and the permittivities, and pydefect 0.10.1 for the correction", "known_error": "Twelve levels of V to Ni in five semiconductors, none an oxide or halide, lay 0.2 eV too near the valence band on average and up to 0.75."}, "notes": ["Charges from +4 to −4 were calculated, in a supercell of 96 atoms whose images lie 10.9 Å apart. There, at one mean-value k-point, away from Γ, VASP relaxed 39 defect structures with PBEsol, and then, with r²SCAN, the best at each charge that the defect held. A relaxation stops, often at its first step in the second functional, once it is predicted to gain under 4 meV more in the first or 8 meV in the second, and that gain is counted. One that runs out of steps may have up to 50 meV left. The size correction (after Kumagai and Oba) uses a static permittivity of 25 to 100 by axis.", "VASP then ran HSE06 on six of the defect's structures and on the perfect cell, with the atoms held. Those are the states that were stable in r²SCAN or might become so, and the hybrid hasn't tested any other charge. The valence-band top is the perfect cell's highest level, moved by r²SCAN's step from its k-point to the true top, and the gap of 4.1 eV is HSE06's by our DFT code.", "Where Ni has a partly filled d or f shell, its levels are less sure, since its structures and spins are r²SCAN's, and a hybrid too can misplace such a shell.", "Only the nearest neighbours are listed, so longer bonds may be left out.", "The remaining notes are on the crystal's structure and ground state.", "The gap in r²SCAN is typically 20 to 30% too narrow, by our tests."], "caution": "Some of these results are doubtful; see the notes after them.", "values": {"host_band_gap_eV": 4.06, "stable_charges": [2, 0, -1, -2], "transition_levels": [{"charges": "+2/0", "above_valence_band_eV": 0.74, "below_conduction_band_eV": 3.32}, {"charges": "0/-1", "above_valence_band_eV": 1.42, "below_conduction_band_eV": 2.64}, {"charges": "-1/-2", "above_valence_band_eV": 1.73, "below_conduction_band_eV": 2.33}]}, "structure": {"cell": {"a": 19.385, "b": 5.406, "c": 5.451}, "sites": [["Ca", "4a", 0, 0.2462, 0], ["Ca", "8b", 0.1876, 0.2415, 0.0761], ["Ti", "8b", 0.0996, 0.2499, 0.5438], ["O", "4a", 0, 0.3215, 0.5516], ["O", "8b", 0.0843, 0.0388, 0.2446], ["O", "8b", 0.1121, 0.4601, 0.824], ["O", "8b", 0.1976, 0.1861, 0.5164]], "relaxed_in": "r²SCAN", "starting_structure": "a calculated one from the Materials Project"}, "ground_state": {"method": "r²SCAN", "program": "our DFT code", "energy_above_hull_meV_per_atom": 11, "magnetic_order": "none"}, "notes_on_the_results": {"notes": ["As the Fermi level rises through the gap, the defect's charge goes from +2 to 0, then −1, then −2. (+2/0) lies 0.74 eV above the valence-band top and 3.32 eV below the conduction-band bottom. It takes more than one electron at once (negative U), and there the charge +1 lies 0.53 eV higher. (0/−1) lies 1.42 eV above the valence-band top and 2.64 eV below the conduction-band bottom. (−1/−2) lies 1.73 eV above the valence-band top and 2.33 eV below the conduction-band bottom.", "Counting from the valence-band top, the study from r²SCAN's energies, in the same gap, has (+3/+2) at 0.24 eV; (+2/0) at 0.54 eV; (0/−1) at 1.98 eV; (−1/−2) at 2.20 eV.", "At a charge of −2, with two unpaired electrons and 84% of the atoms' spin on one Ni, it has 6 O at 2.01 to 2.06 Å, where Ti had 6 O at 1.92 to 2.01 Å. At a charge of −1, with one unpaired electron and 75% of the atoms' spin on one Ni, it has 6 O at 1.89 to 2.02 Å, where Ti had 6 O at 1.92 to 2.01 Å. At a charge of 0, it has 6 O at 1.88 to 1.91 Å, where Ti had 6 O at 1.92 to 2.01 Å. At a charge of +2, it has 6 O at 1.81 to 1.90 Å, where Ti had 6 O at 1.92 to 2.01 Å, and one O atom has moved 0.9 Å off its site.", "At a charge of +3, HSE06 leaves a force of 1.5 eV/Å, net of any in the perfect cell, on an atom of a localised state that misses being stable by 0.01 eV, so that state might gain up to some tenths of an eV by relaxing.", "In the study in r²SCAN, the last hole at a charge of +2 is bound hardly more deeply, if at all, than one that traps itself in the perfect crystal, which gains 0.65 eV with its self-interaction avoided. So it may belong or pass to the host, and that charge may not be stable. In such a compound of Ti, HSE06's gap may be too wide as well as too narrow, and the levels' depths err with it."]}, "run_times": {"this_property": ["Our DFT code, r²SCAN single point (24 atoms, 36 k-points): 16 s on 4 vCPUs (AMD EPYC).", "Our DFT code, HSE06 single point with band energies (24 atoms, 36 k-points, bands at 3 k-points): 1.9 min on 16 vCPUs (AMD EPYC).", "Our DFT code, r²SCAN single point with band energies (24 atoms, 72 k-points, bands at 4 k-points): 28 s on 4 vCPUs (AMD EPYC).", "Our DFT code, r²SCAN DFPT Γ-point phonons, permittivity and Born charges with their ground state (24 atoms, 75 k-points, further k-points of its own for the field's response): 2.0 min on 16 vCPUs (AMD EPYC).", "pydefect, finite-size charge corrections, 50 runs: 2 to 4 s each on 4 vCPUs, summing to 2.6 min.", "Its runs, timed or not, include those on the perfect crystal, and the semilocal search for the defect's structures."]}}